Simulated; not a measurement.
{"formula": "Ba2PbO3", "space_group": "P-1", "property": "effective masses", "method": {"name": "r²SCAN without spin–orbit coupling or phonons, as the bare bands' conductivity masses, averaged over each edge's carriers at 300 K", "program": "The DFT code and BoltzTraP2 26.3.1", "known_error": "In our tests against HSE06 with spin–orbit coupling, r²SCAN's mean masses were 8% off for the electrons of 12 semiconductors and 13% off for the holes of nine, which were mostly too light."}, "notes": ["A carrier's mass is the harmonic mean over directions.", "The distance to the next band is the least at one k-point, among the states within 0.1 eV of the edge.", "Spin–orbit coupling on its heavy atoms can change the masses markedly.", "Coordinates of k are in the reciprocal axes of the conventional cell.", "The remaining notes are on the crystal's structure and ground state.", "The gap in r²SCAN is typically 20 to 30% too narrow, by our tests."], "values": {"electron_mass_mₑ": 1.0, "electron_masses_by_direction_mₑ": {"at 16° from [1−10]": 0.74, "at 15° from [111]": 0.96, "at 8° from [01−1]": 2.1}, "electron_density_of_states_mass_mₑ": 1.7, "effective_density_of_conduction_states_at_300_K_per_cm3": 5.8e+19, "conduction_bottom_at": "near k = (0.01, −0.38, 0.33)", "distance_to_the_next_conduction_band_eV": 0.37, "hole_mass_mₑ": 2.6, "hole_masses_by_direction_mₑ": {"at 27° from [111]": 1.4, "at 6° from [01−1]": 3.0, "at 14° from [1−1−1]": 13}, "hole_density_of_states_mass_mₑ": 4.7, "effective_density_of_valence_states_at_300_K_per_cm3": 2.5e+20, "valence_top_at": "near k = (0.34, 0.23, 0.13)", "distance_to_the_next_valence_band_eV": 0.03}, "structure": {"cell": {"a": 5.896, "b": 6.579, "c": 7.257, "alpha": 89.53, "beta": 106.11, "gamma": 95.79}, "sites": [["Ba", "2i", 0.104, 0.2623, 0.123], ["Ba", "2i", 0.195, 0.7877, 0.504], ["Pb", "2i", 0.4034, 0.2857, 0.7708], ["O", "2i", 0.1239, 0.4859, 0.7526], ["O", "2i", 0.1427, 0.0382, 0.8001], ["O", "2i", 0.3382, 0.2099, 0.4671]], "relaxed_in": "r²SCAN", "starting_structure": "a calculated one from the Alexandria database"}, "ground_state": {"method": "r²SCAN", "program": "dft", "energy_above_hull_meV_per_atom": 42, "magnetic_order": "none"}, "run_times": {"this_property": ["r²SCAN single point with band energies, 5 runs (12 atoms, 45 k-points): from 7 s (bands at 262 k-points) to 21 s (bands at 106 k-points) on 16 vCPUs, summing to 71 s.", "r²SCAN single point with band energies (12 atoms, 45 k-points, bands at 2 k-points): 17 s on 4 vCPUs (Intel Xeon).", "BoltzTraP2, band interpolation and Boltzmann transport (12 atoms, 4 bands, 620 irreducible k-points): 11 s on 4 vCPUs (Intel Xeon).", "Together these used 21 vCPU-minutes."]}}